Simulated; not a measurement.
{"formula": "TaVIrPt", "space_group": "Pmmm", "property": "Bader charges", "method": {"name": "r²SCAN, with Bader's analysis of the density", "program": "our DFT code", "known_error": "In our tests on over 100 crystals, our DFT code's and VASP's mean charges of an element differed by 0.01 e in the median, and by about 0.3 e at most, in perchlorates, where our DFT code's match a calculation with all the electrons."}, "notes": ["A Bader charge is not an oxidation state: in a salt it's usually smaller, and in an alloy it also counts how the atoms share the space.", "Our own script averages the atoms' charges, and gives any maximum of the density on a bond between two like atoms of a non-metal or metalloid to those atoms.", "Electrons between the atoms, as in an electride, count as an atom's unless the density has a maximum there.", "The values leave out spin–orbit coupling."], "caution": "The crystal's structure or ground state is in some doubt; see the notes after the results.", "values": {"mean_charges_e": {"Ta": 1.38, "V": 1.1, "Ir": -1.19, "Pt": -1.29}, "mean_basin_volumes_Å3": {"Ta": 12.8, "V": 9.7, "Ir": 18.8, "Pt": 18.8}}, "structure": {"cell": {"a": 3.902, "b": 3.88, "c": 3.975}, "sites": [["Ta", "1a", 0, 0, 0], ["V", "1d", 0.5, 0, 0.5], ["Ir", "1f", 0.5, 0.5, 0], ["Pt", "1g", 0, 0.5, 0.5]], "relaxed_in": "r²SCAN", "starting_structure": "a calculated one from the Alexandria database"}, "ground_state": {"method": "r²SCAN", "program": "our DFT code", "energy_above_hull_meV_per_atom": 25, "magnetic_order": "antiferromagnetic"}, "notes_on_the_results": {"notes": ["The remaining notes are on the crystal's structure and ground state.", "Only some starts reach its moments, and DFT often gives such a metal moments that the real one lacks, so this one's may not be real."]}, "run_times": {"this_property": ["Our DFT code, r²SCAN single point with Bader charges (8 atoms, 1,728 k-points, spin-polarised): 78 s on 16 vCPUs (AMD EPYC)."]}}